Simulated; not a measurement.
{"formula": "TiWSi", "space_group": "Pnma", "property": "orbital make-up of the electronic states", "method": {"name": "r²SCAN, with Löwdin's projections of the states", "program": "our DFT code", "known_error": "In our tests on 61 crystals, our DFT code and VASP agreed within 0.05 eV on a centre and 1 point on a share nine times in ten, but another choice of orbitals often changes a share by 10 to 60% of itself, and typically moves a centre by 0.1 eV, or by 0.3 for an early metal's d and 0.7 for a metal's p."}, "notes": ["Our DFT code projects the states on free atoms' orbitals, made orthogonal by Löwdin's method, and our own script averages over energy, so counts and shares are approximate.", "A shell's centre is the mean energy of the middle 80% of its filled states, over all its element's atoms, and its marks are the means around their 10% and 90% points. Its count includes its share of the bonds, so a formally empty shell has one too.", "Energies are from the Fermi level, and states are counted down to −17 eV. A shell may have gaps between its marks, so its centre is a mean and needn't be a level. Weight in a distant band can pull a mark far out, and the centre too.", "Densities of states are of both spins, and are converged to about 5%, except beside narrow peaks and in dips. Those at the Fermi level are averaged over about 0.1 eV, so beside a steep edge they take in its tail.", "The rest of the states lies in shells that aren't named, such as most elements' outer s, or in no orbital, as between the atoms. Most metals' empty p shells aren't projected on, so their neighbours' counts and shares take in part of that weight.", "These states are calculated without spin–orbit coupling, which would split W 5d."], "values": {"filled_shells": {"Ti 3d": {"electrons_per_atom": 2.9, "centre_eV": -2.13, "lower_mark_eV": -5.2, "upper_mark_eV": -0.6}, "W 5d": {"electrons_per_atom": 5.2, "centre_eV": -3.04, "lower_mark_eV": -6.1, "upper_mark_eV": -1.2}, "Si 3p": {"electrons_per_atom": 3.0, "centre_eV": -3.99, "lower_mark_eV": -6.1, "upper_mark_eV": -1.8}}, "states_at_the_fermi_level_per_eV_per_atom": 0.42, "mean_states_per_eV_per_atom_in_ranges_from_the_fermi_level": {"−1.5 to 0 eV": 0.45, "−0.3 to 0 eV": 0.39, "0 to 0.3 eV": 0.46, "0 to 1.5 eV": 0.7}, "shares_at_the_fermi_level_percent": {"Ti 3d": 54, "W 5d": 35, "Si 3p": 6, "the rest": 6}, "states_at_the_fermi_level_per_eV_per_atom_of_its_element": {"Ti 3d": 0.68, "W 5d": 0.44, "Si 3p": 0.071}}, "structure": {"cell": {"a": 6.705, "b": 3.369, "c": 8.057}, "sites": [["Ti", "4c", 0.0449, 0.25, 0.1676], ["W", "4c", 0.1356, 0.25, 0.5631], ["Si", "4c", 0.2491, 0.25, 0.8591]], "relaxed_in": "r²SCAN", "starting_structure": "a calculated one from the Alexandria database"}, "ground_state": {"method": "r²SCAN", "program": "our DFT code", "energy_above_hull_meV_per_atom": 10, "magnetic_order": "none"}, "notes_on_the_results": {"notes": ["Within 1.5 eV of the Fermi level the density of states, per eV and atom and averaged over about 0.1 eV, is highest (1.04) at the lower end of that range. Within 1.5 eV of the Fermi level it is lowest (0.19) at −0.50 eV."]}, "run_times": {"this_property": ["Our DFT code, r²SCAN single point with density of states (12 atoms, 330 k-points, 1,520-point k-mesh for the density of states): 25 s on 16 vCPUs (AMD EPYC)."]}}